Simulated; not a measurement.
{"formula": "Ca3Al", "space_group": "Cmcm", "property": "magnetic ground state among collinear orders", "method": {"name": "r²SCAN", "program": "dft", "known_error": "On metals with no moment on V to Ni or in an f shell in our tests, it told rightly whether a magnet has a net moment or is an antiferromagnet in 4 of 7, gave moments to 7 of 18 that have no magnetic order, and made weak magnets' moments several times too large. Its competing phases and elements may have used any of our builds. Put on one zero, their energies agreed within 0.13 meV per atom in nine of ten, but about one magnetic run in fifty ended in another state."}, "notes": ["The moments are spins alone, and a site's is that within a sphere whose radius is about 0.4 of its atom's shortest bond."], "caution": "Some of these results are doubtful; see the notes after them.", "structure": {"cell": {"a": 4.084, "b": 13.524, "c": 10.118}, "sites": [["Ca", "4c", 0, 0.0611, 0.25], ["Ca", "8f", 0, 0.3567, 0.0583], ["Al", "4c", 0, 0.7417, 0.25]], "relaxed_in": "r²SCAN", "starting_structure": "a calculated one from the Alexandria database"}, "values": {"magnetic_order": "ferromagnetic", "kind_of_order_is_decided_in_this_method": false, "net_moment_μB_per_formula_unit": 0.22, "magnetisation_T": 0.018, "site_moments_μB": {"Al": 0.09}, "spin_polarisation_at_fermi_level_percent": -36, "list_of_orders": [{"order": "parallel spins", "energy_meV_per_magnetic_atom": 0}, {"order": "no moments", "energy_meV_per_magnetic_atom": 44}]}, "ground_state": {"method": "r²SCAN", "program": "dft", "energy_above_hull_meV_per_atom": 45}, "notes_on_the_results": {"notes": ["A rougher run with slight opposed spins ended close enough in energy to parallel spins that those may not be the lowest, so the kind of order isn't decided.", "By their coarse meshes of k-points, the list's energies can be several meV off.", "The polarisation is averaged over about 0.1 eV, and is negative since it favours the minority spin.", "Another structure of this formula, one from Alexandria in space group Pnma, lies 12 meV per atom below the crystal.", "DFT often gives a metal weak moments that the real one lacks, so this one's may not be real.", "This is the lowest state found from six collinear starts. The list's distances and energies, per Al, are from rougher runs with fewer k-points, on the structure relaxed from parallel spins. With the full k-points, and relaxed only where that promised a gain, the best other state lies 44 meV per Al higher. One rougher run, whose opposed spins are slight within the atomic spheres, ended 10.2 meV per Al above parallel spins, and isn't counted among the other states. So parallel spins may lead by less or not at all."]}}